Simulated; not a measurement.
{"formula": "AgBiFe2O6(O2)", "space_group": "P1", "property": "piezoelectric response", "method": {"name": "PBEsol+U (U = 3.5 eV on Fe), from the Berry phases and stresses of strained cells, the Born charges and the vibrations at Γ, at 0 K, in its magnetic order", "program": "dft", "known_error": "In our tests of r²SCAN on three crystals like wurtzite, d₃₃ was 2 to 20% from the measured one, and a soft crystal's coefficients, or those whose electrons' and atoms' parts largely cancel, can be much further off; none of those tests was on a magnet or was in PBEsol+U."}, "notes": ["The coefficients are the independent ones of one domain, in Voigt's notation, with x along a and y in the plane of a and b. e is for a held strain, and d for a free crystal. Both change sign in the inverted crystal.", "The values leave out spin–orbit coupling.", "The remaining notes are on the crystal's structure and ground state.", "In our tests on oxides, the gap in r²SCAN with a U missed measured ones by 0.5 eV on average, and was about as often too wide as too narrow.", "r²SCAN+U can choose the wrong magnetic order, or give one to a crystal that really has none."], "caution": "Some of these results are doubtful; see the notes after them.", "structure": {"cell": {"a": 5.176, "b": 5.337, "c": 6.199, "alpha": 68.15, "beta": 79.24, "gamma": 85.45}, "sites": [["Ag", "1a", 0, 0, 0], ["Bi", "1a", 0.7202, 0.2356, 0.4101], ["Fe", "1a", 0.1661, 0.7362, 0.5416], ["Fe", "1a", 0.6193, 0.585, 0.7795], ["O", "1a", 0.0857, 0.0571, 0.2833], ["O", "1a", 0.3254, 0.7204, 0.0362], ["O", "1a", 0.3332, 0.4316, 0.7141], ["O", "1a", 0.4097, 0.6599, 0.2328], ["O", "1a", 0.4415, 0.907, 0.5714], ["O", "1a", 0.7088, 0.2727, 0.0322], ["O", "1a", 0.8848, 0.8774, 0.7515], ["O", "1a", 0.8933, 0.5498, 0.5281]], "relaxed_in": "r²SCAN+U (U = 2.5 eV on Fe)", "starting_structure": "a calculated one from the Alexandria database"}, "values": {"largest_longitudinal_e_C_per_m2": 2.73, "largest_longitudinal_d_pC_per_N": 30.0, "largest_shear_d_pC_per_N": 50.4, "size_of_hydrostatic_d_pC_per_N": 13.9, "largest_longitudinal_g_mV_m_per_N": 79.6, "largest_thickness_coupling_k2_percent": 17.3, "largest_shear_thickness_coupling_k2_percent": 10.0, "largest_clamped_film_e31f_C_per_m2": 2.04, "largest_harvesting_figure_GPa": 9.4, "e_C_per_m2": {"e11": 0.91, "e12": 0.94, "e13": 0.83, "e14": 0.58, "e15": -0.04, "e16": -0.74, "e21": -0.86, "e22": -1.53, "e23": -0.54, "e24": -0.76, "e25": -0.12, "e26": 0.57, "e31": 0.26, "e32": -0.08, "e33": -0.01, "e34": 0.08, "e35": 0.11, "e36": 0.53}, "d_pC_per_N": {"d11": 5.4, "d12": 3.4, "d13": 2.2, "d14": 24.3, "d15": -3.1, "d16": -21.8, "d21": -4.1, "d22": -14.3, "d23": 10.2, "d24": -39.5, "d25": -13.1, "d26": 14.7, "d31": 2.9, "d32": 0.5, "d33": -4.8, "d34": 4.5, "d35": 5.5, "d36": 14.0}}, "ground_state": {"method": "r²SCAN+U", "program": "dft", "energy_above_hull_meV_per_atom": 156, "magnetic_order": "antiferromagnetic"}, "notes_on_the_results": {"notes": ["For one entry of the Born tensor of the site O2, PBEsol+U, on its own structure, gives 2.15 e and HSE06 gives −0.25 e. So large a difference is rare in our runs, and either calculation's Born charges may be far off, as may any figure that rests on them.", "In r²SCAN+U the gap is under 0.3 eV, so the crystal was relaxed again in PBEsol+U, with a U of 3.5 eV on Fe. These results are for that crystal, and the structure that is given is the one from which it began. The new cell is 4.3% smaller, and its gap on the k-mesh is 0.28 eV. Part of any difference from a crystal whose values are in another functional is then the functional's.", "Elastic constants, with the atoms free and no field: C₁₁ = 156, C₁₂ = 51.2, C₁₃ = 58.8, C₂₂ = 111, C₂₃ = 53.9, C₃₃ = 143, C₄₄ = 29.4, C₅₅ = 45.6 and C₆₆ = 41.4 GPa, among others.", "The longitudinal e is largest in size along (x, y, z) = (−0.56, 0.78, 0.28), at −2.73 C/m². Of that, −0.59 comes from the electrons with the atoms held, and −2.14 from the atoms' shifts.", "A plate's most nearly longitudinal thickness vibration has a coupling k² of up to 17.3%, with the plate's normal along (x, y, z) = (−0.52, 0.71, 0.47). Along it, the static permittivity with the cell held is 33.1, and the stiffness against stretching is 110 GPa. A shear thickness vibration's k² is up to 10.0%, with the normal along (x, y, z) = (−0.88, −0.03, 0.47). Its motion is along (x, y, z) = (0.06, 0.93, 0.37), with an e of 1.00 C/m² in size and a stiffness at zero field of 32.7 GPa. The static permittivity along that normal is 31.3.", "In a film that its substrate holds in the plane, the transverse coefficient e₃₁,f, which is the charge on its faces for a stretch in the plane, is up to 2.04 C/m² in size, with the film's normal along (x, y, z) = (0.50, −0.71, 0.51). With that normal, e₃₁,f is +2.04 C/m² for a stretch along (x, y, z) = (0.13, 0.64, 0.76), against +0.17 for one across that. Of the +2.04, +0.96 comes from the electrons with the atoms held, and +1.08 from the atoms' shifts, to which the vibration at 81 cm⁻¹ (49% Bi, 22% O and 20% Ag, by kinetic energy) gives +0.84. The harvesting figure e₃₁,f²/ε is up to 9.4 GPa, with the normal along (x, y, z) = (0.29, −0.79, 0.54), where e₃₁,f is 1.96 C/m² in size and the film's relative permittivity is 46.4.", "In size, the largest longitudinal d is 30.0 pC/N, along (x, y, z) = (−0.49, 0.80, 0.35). The largest voltage coefficient g of a plate with electrodes on its faces, which is d over the free crystal's permittivity, both along its normal, is 79.6 mV m/N, along (x, y, z) = (−0.36, 0.80, 0.48). The largest shear coefficient of any cut is 50.4 pC/N in size, with the field along (x, y, z) = (−0.20, 0.94, −0.26), and the shear in a plane that contains the field. The hydrostatic coefficient, which is the polarisation that an equal pressure on all sides gives, is 13.9 pC/N in size.", "A run warned that its k-mesh is coarse for the Berry phase, since the states at two neighbouring points overlap by only 0.79. So e and the figures that follow from it may be off, by an amount that we haven't tested."]}, "run_times": {"this_property": ["PBEsol+U single point, 4 runs (24 atoms, spin-polarised): from 9 s (36 k-points) to 83 s (192 k-points) on 16 vCPUs, summing to 2.5 min.", "PBEsol+U single point, 2 runs (24 atoms, 24 k-points, spin-polarised, light settings): 14 to 16 s each on 4 vCPUs (AMD EPYC).", "PBEsol+U search for the lowest filling of the orbitals, 2 runs (24 atoms, 12 k-points, spin-polarised, light settings): 24 s each on 4 vCPUs (AMD EPYC).", "PBEsol+U relaxation (24 atoms, 126 k-points, spin-polarised, 14 steps): 2.8 min on 16 vCPUs (Intel Xeon).", "PBEsol+U single point with band energies, 3 runs (24 atoms, 144 k-points, spin-polarised): from 34 s (bands at 30 k-points) to 1.7 min (bands at 252 k-points) on 16 vCPUs (AMD EPYC), summing to 3.0 min.", "PBEsol+U DFPT Γ-point phonons, permittivity and Born charges with their ground state (24 atoms, 144 k-points, further k-points of its own for the field's response, spin-polarised): 10 min on 16 vCPUs (AMD EPYC).", "PBEsol+U single point with Berry-phase polarisation, 13 runs (24 atoms, 315 k-points, spin-polarised): 47 s to 1.7 min each on 16 vCPUs, summing to 15 min.", "Together these used 9.0 vCPU-hours."]}}